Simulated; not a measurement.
{"series": "Al(CH3)2* + RuF5* → Al(CH3)2F* + RuF4*, on the clean faces of conductors", "what_changes": "the face", "about": "These values are gathered from the members' own records, and the series may have further members that aren't given here. A pair of members is compared in the methods that have both. The methods disagree on it if two put it in opposite orders, each by more than any stated margin, and it's otherwise too close to tell if one is within that margin. Signs are counted likewise. A percentage is null where the mean size is within the margin. Agreement between methods doesn't show that they're right.", "quantities": [{"quantity": "the barrier, as the rise from the reactants to the highest of them, the top and the products, in eV", "methods_and_checks": ["Plane-wave PAW DFT. rev-vdW-DF2 made the structures and vibrations, from starts that learned potentials proposed, and r²SCAN+rVV10, optB88-vdW and RPBE are single points on those structures. optB88-vdW is close kin to rev-vdW-DF2, so their agreement shows little, and RPBE has no dispersion, so it binds large fragments too weakly. A star marks what is adsorbed. Each fragment is alone in its cell on a clean face, where a film that grows is crowded and rough. Energies are electronic, with no zero-point energy unless they say so. Against 15 barriers of small molecules on Ru, Rh, Ir and NiAl, derived from measurements (three are those of functionals that match molecular beams, one of them RPBE), the mean absolute error was 0.41 eV (46% of the mean size) in rev-vdW-DF2, 0.50 (55%) in r²SCAN+rVV10, 0.35 (39%) in optB88-vdW and 0.16 (18%) in RPBE. On average rev-vdW-DF2 put the 7 from the gas 0.56 eV (77%) too low, the 5 splittings on the surface 0.29 eV (31%) too low and the 3 recombinations 0.28 eV (22%) too high. In rev-vdW-DF2, 29 differences between them of over 0.2 eV (0.87 on average) were 58% off, and 86% had the right sign. So rev-vdW-DF2 missed our pass mark (0.2 eV and 25%, with differences under 50% off and 85% right in sign). RPBE met it. Trends between faces are barely tested. No measured case had a halogen, a precursor or a large ligand, or was on Mo or a silicide. In all 26 whole reactions that were checked against tabulated enthalpies (of metal halides, carbonyls and RuO₄), all four methods put the way from the gaseous precursor to the film too far uphill, by a mean 1.6 to 1.9 eV a molecule (47% to 57% of the mean size). Their spread doesn't show this error, and how it's shared among the steps is unknown."], "members": [{"member": "Ru(0001)", "note": "On the lowest proposed path DFT couldn't converge this step's saddle, so the barrier is only an estimate, which may be too high or too low. ", "rev-vdW-DF2": 0.0, "r²SCAN+rVV10": 0.0, "optB88-vdW": 0.0, "RPBE": 0.0}, {"member": "RuAl(100)", "note": "The minimum just before the top, with the reactants side by side, lies 0.20 eV below them apart, so the barrier from there is that much higher.", "rev-vdW-DF2": 0.36, "r²SCAN+rVV10": 0.38, "optB88-vdW": 0.32, "RPBE": 0.4}, {"member": "RuAl(110)", "note": "RuF4* has a moment, but r²SCAN+rVV10 would make the whole slab a magnet. So that method ran without spin, and its energy includes rev-vdW-DF2's change with spin, of -0.00 eV.", "rev-vdW-DF2": 0.2, "r²SCAN+rVV10": 0.11, "optB88-vdW": 0.25, "RPBE": 0.28}], "agreement": {"margin": 0.05, "all methods but RPBE": {"on_each_member's_sign": {"agree": 2, "disagree": 0, "too_close_to_tell": 1}, "on_each_pair's_order": {"agree": 3, "disagree": 0}}, "all methods": {"on_each_member's_sign": {"agree": 2, "disagree": 0, "too_close_to_tell": 1}, "on_each_pair's_order": {"agree": 3, "disagree": 0}}, "r²SCAN+rVV10 against rev-vdW-DF2": {"on_each_member's_sign": {"agree": 2, "disagree": 0, "too_close_to_tell": 1}, "on_each_pair's_order": {"agree": 3, "disagree": 0}, "mean_difference": -0.0233, "mean_absolute_difference_as_percent_of_the_mean_size": 19.6, "mean_absolute_difference_in_changes_between_members_as_percent_of_their_mean_size": 30.6}, "optB88-vdW against rev-vdW-DF2": {"on_each_member's_sign": {"agree": 2, "disagree": 0, "too_close_to_tell": 1}, "on_each_pair's_order": {"agree": 3, "disagree": 0}, "mean_difference": 0.00333, "mean_absolute_difference_as_percent_of_the_mean_size": 16.1, "mean_absolute_difference_in_changes_between_members_as_percent_of_their_mean_size": 25.0}, "RPBE against rev-vdW-DF2": {"on_each_member's_sign": {"agree": 2, "disagree": 0, "too_close_to_tell": 1}, "on_each_pair's_order": {"agree": 3, "disagree": 0}, "mean_difference": 0.04, "mean_absolute_difference_as_percent_of_the_mean_size": 21.4, "mean_absolute_difference_in_changes_between_members_as_percent_of_their_mean_size": 22.2}}}, {"quantity": "the reaction's energy, in eV", "methods_and_checks": ["Plane-wave PAW DFT. rev-vdW-DF2 made the structures and vibrations, from starts that learned potentials proposed, and r²SCAN+rVV10, optB88-vdW and RPBE are single points on those structures. optB88-vdW is close kin to rev-vdW-DF2, so their agreement shows little, and RPBE has no dispersion, so it binds large fragments too weakly. A star marks what is adsorbed. Each fragment is alone in its cell on a clean face, where a film that grows is crowded and rough. Energies are electronic, with no zero-point energy unless they say so. Against 9 binding energies of H, O and small molecules on Ru, Rh and Ir, derived from measurements, the mean absolute error was 0.33 eV (29% of the mean size) in rev-vdW-DF2, 0.49 (43%) in r²SCAN+rVV10, 0.33 (29%) in optB88-vdW and 0.29 (25%) in RPBE. In rev-vdW-DF2, all of them were too strong. RPBE's error is mostly that of NH₃ and two alkanes, which it binds too weakly or not at all. In rev-vdW-DF2, 7 differences between them of over 0.2 eV (0.61 on average) were 25% off, and 100% had the right sign. So rev-vdW-DF2 missed our pass mark (0.2 eV and 25%, with differences under 50% off and 85% right in sign). Trends between faces are barely tested. No measured case had a halogen, a precursor or a large ligand, or was on Mo or a compound. In all 26 whole reactions that were checked against tabulated enthalpies (of metal halides, carbonyls and RuO₄), all four methods put the way from the gaseous precursor to the film too far uphill, by a mean 1.6 to 1.9 eV a molecule (47% to 57% of the mean size). Their spread doesn't show this error, and how it's shared among the steps is unknown."], "members": [{"member": "RuAl(100)", "rev-vdW-DF2": -2.63, "r²SCAN+rVV10": -2.81, "optB88-vdW": -2.67, "RPBE": -2.47}, {"member": "RuAl(110)", "note": "RuF4* has a moment, but r²SCAN+rVV10 would make the whole slab a magnet. So that method ran without spin, and its energy includes rev-vdW-DF2's change with spin, of -0.00 eV.", "rev-vdW-DF2": -1.58, "r²SCAN+rVV10": -1.54, "optB88-vdW": -1.66, "RPBE": -1.47}], "agreement": {"margin": 0.05, "all methods but RPBE": {"on_each_member's_sign": {"agree": 2, "disagree": 0}, "on_each_pair's_order": {"agree": 1, "disagree": 0}}, "all methods": {"on_each_member's_sign": {"agree": 2, "disagree": 0}, "on_each_pair's_order": {"agree": 1, "disagree": 0}}, "r²SCAN+rVV10 against rev-vdW-DF2": {"on_each_member's_sign": {"agree": 2, "disagree": 0}, "on_each_pair's_order": {"agree": 1, "disagree": 0}, "mean_difference": -0.07, "mean_absolute_difference_as_percent_of_the_mean_size": 5.2, "mean_absolute_difference_in_changes_between_members_as_percent_of_their_mean_size": 21.0}, "optB88-vdW against rev-vdW-DF2": {"on_each_member's_sign": {"agree": 2, "disagree": 0}, "on_each_pair's_order": {"agree": 1, "disagree": 0}, "mean_difference": -0.06, "mean_absolute_difference_as_percent_of_the_mean_size": 2.9, "mean_absolute_difference_in_changes_between_members_as_percent_of_their_mean_size": 3.8}, "RPBE against rev-vdW-DF2": {"on_each_member's_sign": {"agree": 2, "disagree": 0}, "on_each_pair's_order": {"agree": 1, "disagree": 0}, "mean_difference": 0.135, "mean_absolute_difference_as_percent_of_the_mean_size": 6.4, "mean_absolute_difference_in_changes_between_members_as_percent_of_their_mean_size": 4.8}}}]}